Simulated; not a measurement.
{"formula": "La5Mg", "space_group": "C2/m", "property": "magnetic ground state among collinear orders", "method": {"name": "r²SCAN", "program": "dft", "known_error": "On metals with no moment on V to Ni or in an f shell in our tests, it told rightly whether a magnet has a net moment or is an antiferromagnet in 4 of 7, gave moments to 7 of 18 that have no magnetic order, and made weak magnets' moments several times too large. Its competing phases and elements may have used any of our builds. Put on one zero, their energies agreed within 0.13 meV per atom in nine of ten, but about one magnetic run in fifty ended in another state."}, "notes": ["The moments are spins alone, and a site's is that within a sphere whose radius is about 0.4 of its atom's shortest bond.", "A label such as La2 counts that element's sites, in the structure's order.", "r²SCAN can give a metal moments that are too large, or that the real one lacks, and can choose the wrong order."], "caution": "Some of these results are doubtful; see the notes after them.", "values": {"magnetic_order": "antiferromagnetic", "kind_of_order_is_decided_in_this_method": true, "net_moment_μB_per_formula_unit": 0.0}, "structure": {"cell": {"a": 12.857, "b": 3.93, "c": 9.3, "beta": 112.35}, "sites": [["La", "2a", 0, 0, 0], ["La", "4i", 0.3318, 0, 0.1892], ["La", "4i", 0.3516, 0, 0.6485], ["Mg", "2c", 0, 0, 0.5]], "relaxed_in": "r²SCAN", "starting_structure": "a calculated one from the Materials Project"}, "ground_state": {"method": "r²SCAN", "program": "dft", "energy_above_hull_meV_per_atom": 28}, "notes_on_the_results": {"notes": ["By their coarse meshes of k-points, the list's energies can be several meV off.", "The crystal's relaxation began in space group Cm with 6 atoms in the primitive cell, and ended within 0.03 Å of the higher symmetry of space group C2/m.", "Another structure of this formula, one from the Materials Project in space group R32, lies 8 meV per atom below the crystal.", "Spins are opposed in all of the La2–La2 pairs at 3.88 Å and in none at 3.93 Å. The spins form alternating (001) layers, 3.3 to 5.3 Å apart.", "This is the lowest state found from seven collinear starts. The list's distances and energies, per magnetic atom, are from rougher runs with fewer k-points, on the structure relaxed from parallel spins. Some spins of a parallel start turned over by themselves, so there is no relaxed parallel state to compare with. The atoms that count as magnetic here are 2/5 of the La."]}}